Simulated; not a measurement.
{"material": "amorphous ZrO₂", "defect": "interstitial Ca", "method": "These results are calculated by density functional theory, in the hybrid HSE06 unless a key names another functional. The film is modelled by 6 periodic cells, with no surface, which were chosen from 12 for a low energy and a wide gap. First the learned potential PET-MAD-S 1.6 quenched them from the melt at about 70 K/ps, with springs to keep hot anions from pairing. r²SCAN then aged each by keeping whichever of over 100 local disturbances lowered it, and r²SCAN+rVV10 relaxed it to zero stress. Plain r²SCAN then relaxed its atoms once more. Each site is a random hollow of a cell. The film only relaxes about the defect, and isn't melted or annealed with it, so an impurity that was there during growth may be bonded otherwise. The search can move the defect by a bond or more, and to another place at each charge. Our plane-wave PAW DFT code relaxed each charge at fixed volume and spin, first in r²SCAN (500 eV) from distorted starts and from the neighbouring charges' structures, and then in HSE06 (450 eV) from the best of those, at Γ. Spin–orbit coupling and zero-point motion are left out. Charged cells have Kumagai and Oba's correction, and vertical levels that of Gake et al., both in our own code, with the film's dielectric constants from perturbation theory in r²SCAN, at Γ in one to three of its cells.", "known_error": "In our tests, mostly on vacancies, H and main-group guests in oxides and nitrides, a site's thermodynamic level in HSE06 moved by 0.05 eV in VASP at the same structures (root mean square), by 0.2 in a cell four times as large, and by 0.2 with 60% more starts, which moved a mean of six sites by 0.1. Most hardly moved, and a few by 1 eV or more. Those starts moved HSE06's vertical levels by 0.4 eV, and formation energies in both HSE06 and r²SCAN by 0.2, apart from two sites in Si₃N₄. Where we compared them, HSE06's gaps of such cells lay from about 1.5 eV under measured ones (SiO₂ and AlN) to about 1 over (Nb₂O₅), so whether a level near an edge is in a real film's gap isn't settled.", "check_against_measurements": "In HSE06, eleven vertical levels in amorphous oxides were 0.9 eV from measured absorption, photoemission and detrapping energies (root mean square), which misses our bar of 0.6, though an absorption also has the attraction that these leave out. The error in a change was 1.2 eV, against 2.1 for predicting none. HSE06's thermodynamic levels in two silicate glasses failed against redox potentials in melts: under 80% of pairs were in order, and changes were worse than predicting none. A melt compensates each charge and these cells don't, and the errors follow the defect's charge, by about 1 eV for each unit.", "definitions": "A level is the Fermi level at which two relaxed charges are equal in energy, whatever barrier lies between them. A vertical level keeps the atoms of its first charge, and has no attraction between electron and hole. Each method's edges are its own highest filled and lowest empty levels of the same cell with nothing added. They can be tail states, and they and the film's own traps can lie on the miscoordinated atoms that a fast quench leaves. U is the level at which a charge gains an electron less that at which it loses one. It is given only at sites where every carrier is on or beside the defect, and the spin on the Ca changes in both steps with no bond between anions made or broken, so its mean needn't be the difference of the mean levels. A carrier counts as spread if under about half of it lies in a sphere of 15 atoms' volume. So small a cell can't hold a shallow, hydrogen-like state. A state with no unpaired electron is spin-restricted. Each method has its own state of each charge, which is the lowest that it found, except that one with a spread carrier has to be 0.7 eV lower to count, and one with a carrier trapped elsewhere 0.5 eV. Charges that weren't tried can be lower, as the film itself can trap further carriers. A bond is any contact within 0.45 Å of the covalent radii's sum that no third atom bridges at over 80°. Formation energies have the Fermi level at the method's own valence edge, and exchange atoms with fcc Ca. They leave out what the glass itself gained, where undoing the defect shows a gain. If the Ca held all the change, its formal valence would be the charge. An atom's spin or share is that in its Voronoi cell.", "charges_tried": ["+2", "+1", "0"], "site": "5 of 6", "place_angstrom": [4.13, 9.17, 7.04], "the_host_cells_atoms_by_number_of_bonds_in_r2scan": {"O": {"2": 2, "3": 42, "4": 27, "5": 1}, "Zr": {"5": 1, "6": 13, "7": 16, "8": 6}}, "structure_before_relaxing_made_from_the_r2scan_host": {"lattice_angstrom": [[11.204, 0.225, 0.148], [0.222, 10.818, -0.21], [0.147, -0.21, 11.094]], "positions_angstrom": {"O1": [10.89, 10.2, 6.5], "O2": [0.36, 4.47, 8.98], "O3": [2.7, 1.7, 4.26], "O4": [1.97, 10.28, 7.81], "O5": [10.08, 2.82, 10.54], "O6": [5.48, 2.83, 4.78], "O7": [5.04, 0.45, 3.21], "O8": [6.17, 8.89, 4.09], "O9": [1.92, 9.09, 10.5], "O10": [4.14, 3.15, 9.76], "O11": [0.84, 1.11, 2.37], "O12": [7.77, 1.85, 2.73], "O13": [2.63, 1.55, 0.39], "O14": [1.19, 3.8, 0.32], "O15": [4.67, 7.08, 9.78], "O16": [3.24, 2.9, 6.46], "O17": [1.28, 7.68, 4.29], "O18": [2.52, 5.21, 7.84], "O19": [7.47, 0.06, 6.06], "O20": [2.7, 5.44, 1.47], "O21": [10.28, 1.81, 4.56], "O22": [6.87, 7.38, 0.7], "O23": [0.3, 4.13, 6.04], "O24": [10.19, 2.56, 7.76], "O25": [10.8, 9.93, 1.43], "O26": [4.38, 7.54, 1.71], "O27": [7.12, 6.85, 3.22], "O28": [11.03, 7.25, 10.78], "O29": [4.79, 0.23, 5.97], "O30": [9.69, 4.94, 4.52], "O31": [9.7, 10.87, 9.05], "O32": [9.7, 5.46, 0.85], "O33": [10.07, 2.91, 2.05], "O34": [9.14, 7.84, 1.9], "O35": [2.51, 10.11, 5.38], "O36": [2.15, 5.13, 4.26], "O37": [9.0, 8.88, 10.55], "O38": [9.23, 0.97, 0.76], "O39": [6.36, 2.26, 7.9], "O40": [8.51, 8.19, 6.68], "O41": [6.8, 10.05, 9.03], "O42": [8.43, 10.26, 3.4], "O43": [9.81, 7.74, 4.38], "O44": [4.18, 0.34, 8.48], "O45": [7.2, 5.64, 5.64], "O46": [0.42, 6.78, 6.59], "O47": [3.89, 7.79, 4.62], "O48": [4.35, 9.53, 10.66], "O49": [1.83, 1.82, 8.64], "O50": [10.95, 10.18, 3.94], "O51": [1.6, 7.66, 1.62], "O52": [2.91, 10.03, 2.82], "O53": [8.48, 4.42, 7.31], "O54": [7.82, 2.66, 5.45], "O55": [4.72, 5.53, 3.45], "O56": [4.66, 5.13, 5.95], "O57": [5.74, 7.42, 6.9], "O58": [7.32, 7.23, 9.29], "O59": [0.99, 1.46, 6.32], "O60": [2.79, 7.69, 7.61], "O61": [0.53, 0.34, 10.2], "O62": [7.14, 1.96, 10.75], "O63": [0.31, 8.46, 8.47], "O64": [6.81, 9.99, 0.74], "O65": [9.6, 6.25, 8.82], "O66": [7.54, 4.67, 2.09], "O67": [2.15, 6.25, 10.26], "O68": [5.98, 4.94, 8.21], "O69": [3.77, 3.03, 2.38], "O70": [11.19, 6.23, 2.79], "O71": [7.97, 4.44, 10.28], "O72": [5.27, 4.54, 0.44], "Zr73": [6.42, 3.89, 6.37], "Zr74": [3.07, 7.94, 0.08], "Zr75": [6.74, 1.24, 4.27], "Zr76": [5.82, 5.89, 1.76], "Zr77": [6.13, 8.51, 10.31], "Zr78": [9.62, 4.12, 9.04], "Zr79": [8.42, 3.24, 0.89], "Zr80": [3.2, 1.03, 2.34], "Zr81": [0.26, 2.06, 0.53], "Zr82": [7.96, 0.06, 10.62], "Zr83": [11.11, 0.8, 8.26], "Zr84": [11.08, 8.49, 2.81], "Zr85": [0.84, 6.49, 8.65], "Zr86": [8.92, 6.85, 10.73], "Zr87": [10.99, 9.47, 10.43], "Zr88": [6.07, 3.49, 9.68], "Zr89": [9.68, 0.8, 2.75], "Zr90": [4.27, 6.28, 7.85], "Zr91": [3.67, 3.69, 4.51], "Zr92": [6.09, 0.3, 7.6], "Zr93": [0.67, 5.75, 0.69], "Zr94": [7.34, 8.83, 2.36], "Zr95": [0.93, 0.61, 4.47], "Zr96": [1.55, 3.49, 7.53], "Zr97": [9.26, 9.5, 5.44], "Zr98": [7.84, 6.55, 7.5], "Zr99": [3.29, 3.73, 0.51], "Zr100": [2.96, 0.88, 6.88], "Zr101": [2.69, -0.08, 9.9], "Zr102": [9.7, 3.31, 5.79], "Zr103": [1.42, 8.63, 6.53], "Zr104": [9.01, 5.92, 2.86], "Zr105": [5.75, 6.85, 4.9], "Zr106": [2.85, 6.77, 3.14], "Zr107": [4.32, 9.78, 4.24], "Zr108": [0.25, 5.83, 4.84], "Ca109": [4.13, 9.17, 7.04]}}, "gap_in_hse06_ev": 5.26, "gap_in_r2scan_ev": 4.09, "levels": [{"charges": "+2/+1", "above_valence_edge_in_hse06_ev": 4.38, "below_conduction_edge_in_hse06_ev": 0.88, "above_valence_edge_in_r2scan_ev": 3.41, "notes_on_hse06": ["Here a carrier lies mainly on the film's atoms beyond the defect's first neighbours at charge +1, in a trap that the film has anyway or that the defect made."]}, {"charges": "+1/0", "above_valence_edge_in_hse06_ev": 4.6, "below_conduction_edge_in_hse06_ev": 0.66, "above_valence_edge_in_r2scan_ev": 3.78, "notes_on_hse06": ["Here a carrier lies mainly on the film's atoms beyond the defect's first neighbours at charge +1 and 0, in a trap that the film has anyway or that the defect made."]}], "states_in_hse06": [{"charge": "+2", "unpaired_electrons": 0, "lowest_of_the_charges_tried_at_fermi_levels": "below 4.38 eV", "formation_energy_in_r2scan_ev": -6.92, "correction_included_in_hse06_ev": 0.64, "bonds_of_the_added_Ca": "O at 2.19, O at 2.24, O at 2.40, O at 2.41, O at 2.44, O at 2.61, O at 2.73, O at 2.76 Å", "unpaired_electrons_tried_in_either_method": [0], "starts": {"HSE06": 2, "r²SCAN": 8}, "largest_force_ev_per_angstrom": 0.031, "relaxed_positions_of_atoms_that_moved_over_0.15_angstrom": {"O4": [2.11, 10.22, 7.81], "O9": [1.94, 9.23, 10.6], "O10": [4.08, 3.59, 9.69], "O11": [0.95, 1.21, 2.39], "O13": [2.77, 1.64, 0.39], "O15": [4.54, 7.11, 9.47], "O18": [2.28, 5.24, 7.77], "O20": [2.81, 5.54, 1.36], "O22": [7.09, 7.21, 0.77], "O26": [4.68, 7.59, 1.13], "O29": [4.76, -0.04, 6.14], "O38": [9.03, 0.88, 0.78], "O41": [6.75, 10.02, 8.88], "O44": [4.2, 0.51, 8.5], "O47": [3.93, 7.81, 4.42], "O48": [4.34, 9.45, 10.31], "O60": [2.98, 7.63, 7.2], "O62": [7.07, 1.85, 10.64], "O63": [0.46, 8.46, 8.51], "O72": [5.37, 4.31, 0.56], "Zr74": [2.97, 7.91, -0.06], "Zr76": [5.94, 5.77, 1.75], "Zr77": [6.03, 8.22, 10.6], "Zr79": [8.3, 3.04, 0.87], "Zr82": [7.89, -0.09, 10.54], "Zr85": [0.6, 6.43, 8.62], "Zr90": [4.15, 5.96, 7.76], "Zr92": [6.18, 0.45, 7.59], "Ca109": [4.56, 8.96, 7.93]}}, {"charge": "+1", "unpaired_electrons": 1, "carriers": "some trapped elsewhere in the film", "lowest_of_the_charges_tried_at_fermi_levels": "above 4.38 eV and below 4.60 eV", "formation_energy_in_r2scan_ev": -3.51, "correction_included_in_hse06_ev": 0.29, "bonds_of_the_added_Ca": "O at 2.18, O at 2.23, O at 2.40, O at 2.49, O at 2.51, O at 2.57, O at 2.61, O at 2.69 Å", "atoms_with_most_spin": [{"atom": "Zr82", "spin": 0.33, "from_the_added_atom_angstrom": 4.6, "bonds": "O at 2.04, O at 2.06, O at 2.12, O at 2.15, O at 2.20, O at 2.32 Å"}, {"atom": "Zr92", "spin": 0.32, "from_the_added_atom_angstrom": 3.0, "bonds": "O at 1.98, O at 2.04, O at 2.07, O at 2.21, O at 2.23 Å"}], "unpaired_electrons_tried_in_either_method": [1], "starts": {"HSE06": 3, "r²SCAN": 14}, "largest_force_ev_per_angstrom": 0.024, "relaxed_positions_of_atoms_that_moved_over_0.15_angstrom": {"O4": [2.14, 10.21, 7.82], "O9": [1.91, 9.22, 10.61], "O10": [4.07, 3.71, 9.67], "O11": [0.95, 1.22, 2.37], "O13": [2.8, 1.65, 0.39], "O15": [4.58, 7.13, 9.56], "O18": [2.29, 5.23, 7.78], "O26": [4.43, 7.5, 1.47], "O29": [4.75, -0.1, 6.19], "O38": [9.02, 0.91, 0.77], "O39": [6.35, 2.42, 7.92], "O41": [6.61, 9.81, 8.97], "O44": [4.22, 0.52, 8.55], "O48": [4.32, 9.47, 10.39], "O60": [2.96, 7.61, 7.28], "O72": [5.32, 4.37, 0.57], "Zr77": [6.12, 8.39, 10.46], "Zr79": [8.29, 3.07, 0.89], "Zr82": [7.88, -0.01, 10.44], "Zr85": [0.62, 6.43, 8.63], "Zr90": [4.16, 5.94, 7.85], "Zr92": [6.27, 0.45, 7.72], "Ca109": [4.53, 8.98, 7.88]}}, {"charge": "0", "unpaired_electrons": 0, "carriers": "some trapped elsewhere in the film", "lowest_of_the_charges_tried_at_fermi_levels": "above 4.60 eV", "formation_energy_in_r2scan_ev": 0.27, "bonds_of_the_added_Ca": "O at 2.21, O at 2.23, O at 2.35, O at 2.39, O at 2.42, O at 2.52, O at 2.70, O at 2.75 Å", "trapped_pairs": [{"what": "a pair of electrons", "mainly_on": [{"atom": "Zr92", "share": 0.3, "from_the_added_atom_angstrom": 3.0, "bonds": "O at 1.98, O at 2.04, O at 2.10, O at 2.33, O at 2.36 Å"}, {"atom": "Zr82", "share": 0.27, "from_the_added_atom_angstrom": 4.5, "bonds": "O at 2.10, O at 2.13, O at 2.14, O at 2.18, O at 2.22, O at 2.32 Å"}]}], "other_minima": [{"uncorrected_energy_over_this_in_hse06_ev": 0.14, "unpaired_electrons": 2, "carriers": "some away from the defect"}, {"uncorrected_energy_over_this_in_hse06_ev": 0.23, "unpaired_electrons": 2}], "unpaired_electrons_tried_in_either_method": [0, 2], "starts": {"HSE06": 3, "r²SCAN": 21}, "largest_force_ev_per_angstrom": 0.022, "relaxed_positions_of_atoms_that_moved_over_0.15_angstrom": {"O4": [2.13, 10.23, 7.82], "O10": [4.07, 3.58, 9.7], "O13": [2.76, 1.63, 0.41], "O15": [4.57, 7.17, 9.55], "O18": [2.32, 5.24, 7.78], "O26": [4.41, 7.48, 1.5], "O29": [4.69, -0.22, 6.23], "O31": [9.83, 10.79, 9.06], "O38": [9.08, 0.93, 0.75], "O39": [6.35, 2.46, 7.91], "O41": [6.56, 9.76, 8.94], "O44": [4.21, 0.54, 8.57], "O48": [4.32, 9.5, 10.49], "O60": [2.99, 7.65, 7.25], "O62": [6.99, 1.91, 10.82], "O72": [5.3, 4.42, 0.54], "Zr77": [6.13, 8.44, 10.45], "Zr79": [8.31, 3.07, 0.87], "Zr82": [7.84, 0.0, 10.39], "Zr85": [0.63, 6.43, 8.63], "Zr90": [4.17, 6.0, 7.82], "Zr92": [6.37, 0.49, 7.73], "Ca109": [4.61, 9.03, 7.85]}}]}